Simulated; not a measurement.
{"formula": "Sr3YIrO6", "space_group": "R-3c", "property": "band gap under pressure", "method": {"name": "r²SCAN, from cells of slightly less and more volume with the shape and atoms relaxed, at 0 K", "program": "dft", "known_error": "In our tests of r²SCAN on nine mostly stiff crystals without moments, the gap's dE/d ln V was on average 1.0 eV from the measured one and its dE/dP 7 meV per GPa, though a soft crystal's error per GPa can be many times that."}, "notes": ["The slopes leave out spin–orbit coupling, which can change them.", "The remaining notes are on the crystal's structure and ground state.", "In our tests on compounds of Rh, Ir, Pd, Pt or Au with oxygen or a halogen, the gap in r²SCAN was typically 30 to 50% narrower than HSE06's, which may itself be too wide.", "With spin–orbit coupling a gap in r²SCAN is usually too narrow, so it needn't be nearer the real one than the gap without."], "caution": "Some of these results are doubtful; see the notes after them.", "values": {"gap_slope_with_pressure_meV_per_GPa": 14.6, "gap_slope_with_log_volume_eV": -1.73, "least_direct_gap_slope_with_log_volume_eV": null, "hydrostatic_bulk_modulus_GPa": 118}, "structure": {"cell": {"a": 9.774, "c": 11.408}, "sites": [["Sr", "18e", 0.369, 0, 0.25], ["Y", "6a", 0, 0, 0.25], ["Ir", "6b", 0, 0, 0], ["O", "36f", 0.0224, 0.1793, 0.3869]], "relaxed_in": "r²SCAN", "starting_structure": "a guess, made by putting other elements into another crystal's structure, and relaxing or resizing it with learned potentials"}, "ground_state": {"method": "r²SCAN", "program": "dft", "energy_above_hull_meV_per_atom": 0, "band_gap_eV": 2.8, "band_gap_with_spin_orbit_eV": 2.65, "magnetic_order": "none"}, "notes_on_the_results": {"notes": ["With 2% less and more volume (steps of 0.02 in ln V), and the shape and atoms relaxed, the pressure changes by +2.47 and −2.26 GPa, which is a bulk modulus of 118 GPa. Each 1% of volume changes a by 0.38% and c by 0.23%.", "The r²SCAN gap changes by +34 meV when squeezed and by −35 meV when stretched, so dE/d ln V is −1.73 eV and dE/dP is 14.6 meV per GPa.", "The least direct gap changes by +34 meV when squeezed and by −53 meV when stretched. Those make no single slope. The squeezed side alone gives a dE/d ln V of −1.70 eV and the stretched side −2.67, and neither counts as a result."]}, "run_times": {"this_property": ["r²SCAN relaxation in a fixed cell, 5 runs (22 atoms, 128 k-points): from 15 s (1 step) to 28 s (4 steps) on 16 vCPUs (AMD EPYC), summing to 95 s.", "r²SCAN single point with band energies, 3 runs (22 atoms, 32 k-points): from 21 s to 25 s (both of those: bands at 27 k-points) on 4 vCPUs (AMD EPYC), summing to 69 s.", "Together these used 30 vCPU-minutes."]}}